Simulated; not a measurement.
{"formula": "Sr6Si2NF", "space_group": "Fm-3m", "property": "spin–orbit splittings at the band edges", "method": {"name": "r²SCAN with spin–orbit coupling", "program": "dft", "known_error": "In our tests on 11 semiconductors with no atom heavier than tellurium, r²SCAN's split-off energies were typically 5% under the measured ones (in Carrier and Wei, arXiv:cond-mat/0403409), while its gaps are usually too narrow, and its spin splittings have had only one test against measurement (Sakano et al., arXiv:1205.3005)."}, "notes": ["The bands, and so the gap, were made self-consistent with spin–orbit coupling, with no atom moved.", "The crystal has an inversion, which with time reversal keeps every level twofold, so no band's spins are split."], "caution": "The crystal's structure or ground state is in some doubt; see the notes after the results.", "values": {"r²SCAN_gap_without_the_coupling_eV": 0.2, "r²SCAN_gap_with_the_coupling_eV": 0.19, "valence_top_at": "Γ", "conduction_bottom_at": "Γ", "valence_split_off_energy_eV": 0.025, "valence_spin_splitting_meV": 0, "valence_spin_splitting_coefficient_α_eV_Å": 0, "conduction_spin_splitting_meV": 0, "conduction_spin_splitting_coefficient_α_eV_Å": 0}, "structure": {"cell": {"a": 10.157}, "sites": [["Sr", "24e", 0.2434, 0, 0], ["Si", "8c", 0.25, 0.25, 0.25], ["N", "4a", 0, 0, 0], ["F", "4b", 0.5, 0.5, 0.5]], "relaxed_in": "r²SCAN+rVV10", "starting_structure": "a calculated one from the Alexandria database"}, "ground_state": {"method": "r²SCAN+rVV10", "program": "dft", "energy_above_hull_meV_per_atom": 20, "magnetic_order": "none"}, "notes_on_the_results": {"notes": ["Without the coupling, the valence edge at Γ is a threefold level. With it, the edge there is fourfold, counting spins, and a twofold level lies 25 meV lower, which is the split-off energy.", "Without the coupling, the conduction edge isn't a threefold level that lies clear of the other bands, so it gets no split-off energy.", "The remaining notes are on the crystal's structure and ground state.", "In r²SCAN+rVV10, a gap as narrow as this crystal's is often half the real one, or less."]}, "run_times": {"this_property": ["r²SCAN single point, 2 runs (10 atoms): 8 s (4×4×4 k-mesh) and 8 s (6×6×6 k-mesh) on 4 vCPUs (AMD EPYC).", "r²SCAN single point with band energies, 4 runs (10 atoms, 5×5×5 k-mesh): from 7 s (bands at 2 k-points) to 12 s (bands at 32 k-points) on 4 vCPUs (AMD EPYC), summing to 38 s.", "r²SCAN+SOC single point with band energies (10 atoms, 4×4×4 k-mesh, with a search for the band edges over many further k-points): 7 s on 16 vCPUs (AMD EPYC).", "Together these used 5.5 vCPU-minutes."]}}